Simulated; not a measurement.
{"formula": "DyErAg2O4", "space_group": "P-3m1", "property": "relaxed structure and formation energy", "method": {"name": "r²SCAN", "program": "our DFT code", "known_error": "On compounds of trivalent lanthanides with 4f in the core in our tests, it missed measured volumes by 1.5% and five formation enthalpies by 0.1 eV per atom on average. Its competing phases and elements may have used any of our builds. Put on one zero, their energies agreed within 0.13 meV per atom in nine of ten, but about one magnetic run in fifty ended in another state."}, "notes": ["A learned potential took the relaxation's first steps, and DFT finished it. No distortion of lower symmetry was looked for, except any that an order of spins or orbitals brings, so the crystal may be unstable against one.", "The hull is built from a list of measured and predicted phases of these elements, in the same method. Most of those were relaxed by a learned potential and then loosely by DFT, which in a few left the potential's cell as it was.", "A label such as O1 counts that element's sites, in the structure's order.", "Our list of phases has no other structure of this formula, so none was compared.", "Dy and Er are calculated as trivalent, with their 4f electrons held in the core, so those moments and levels are left out. Their PAW files are pslibrary's, regenerated with an added f projector that was set by agreement with VASP.", "Holding 4f in the core leaves false steps in formation energy from one lanthanide to the next. In our tests against measurement, and relative to La₂O₃, the sesquioxides in plain r²SCAN are bound too weakly by 0.4 eV for each Pr, 0.25 for Nd and 0.1 for Sm, and too strongly by up to 0.1 for Tb to Er and 0.2 for Tm. Gd's and Lu's, with 4f in the valence, are 0.15 and 0.2 too weak on that scale. The steps are smaller in alloys. The energy above the hull mostly cancels these steps. A frozen 4f shell overstates the lanthanides' contraction. In our r²SCAN tests against measured cells, insulators' volumes were typically 2% too large with Pr or Nd and 1 to 2% too small with Dy to Tm, against 0.5% too large with Y, La or Lu.", "r²SCAN puts Cu's and Ag's filled d levels too high, so such a compound's gap is typically 0.8 to 1.5 eV too narrow, and can close."], "structure": {"cell": {"a": 3.474, "c": 12.412}, "sites": [["Ag", "2d", "1/3", "2/3", 0.2512], ["Dy", "1a", 0, 0, 0], ["Er", "1b", 0, 0, 0.5], ["O", "2d", "1/3", "2/3", 0.0852], ["O", "2d", "1/3", "2/3", 0.4172]], "relaxed_in": "r²SCAN", "before_relaxation": {"source": "a calculated one from the Open Quantum Materials Database", "space_group": "P-3m1", "cell": {"a": 3.461, "c": 12.517}, "sites": [["Ag", "2d", "1/3", "2/3", 0.251], ["Dy", "1a", 0, 0, 0], ["Er", "1b", 0, 0, 0.5], ["O", "2d", "1/3", "2/3", 0.0855], ["O", "2d", "1/3", "2/3", 0.4167]]}}, "values": {"formation_energy_eV_per_atom": -2.521, "energy_above_hull_meV_per_atom": 2, "band_gap_eV": 2.77, "gap_is_direct": false, "least_direct_gap_eV": 3.11, "density_g_per_cm3": 7.8, "volume_Å3_per_atom": 16.21, "magnetic_order_without_4f_moments": "none", "dimensions_of_bonding": 3, "is_polar": false, "nearest_neighbours_Å": {"Ag–O": 2.06, "Er–O": 2.25, "Dy–O": 2.27}, "neighbours": {"Ag": "2 O at 2.06 Å (180° apart)", "Dy": "6 O at 2.27 Å [DyO₆ octahedron, angles 80 to 100°]", "Er": "6 O at 2.25 Å [ErO₆ octahedron, angles 79 to 101°]", "O1": "1 Ag at 2.06 Å and 3 Dy at 2.27 Å", "O2": "1 Ag at 2.06 Å and 3 Er at 2.25 Å"}, "shortest_distances_of_other_pairs_Å": {"Ag–Ag": 3.47, "Dy–Dy": 3.47, "Er–Er": 3.47, "Ag–Er": 3.68, "Ag–Dy": 3.71}, "lowest_mixture_of_other_formulas": [{"formula": "ErAgO2", "space_group": "P6_3/mmc", "share_of_atoms": 0.5, "formation_energy_eV_per_atom": -2.544, "structure_is_by_analogy": true}, {"formula": "Dy2O3", "space_group": "Ia-3", "share_of_atoms": 0.179, "formation_energy_eV_per_atom": -3.911, "structure_is_from": "the Materials Project"}, {"formula": "Dy3AgO6", "space_group": "P-1", "share_of_atoms": 0.179, "formation_energy_eV_per_atom": -2.992, "structure_is_from": "OQMD"}, {"formula": "Ag3O", "space_group": "P-31m", "share_of_atoms": 0.143, "formation_energy_eV_per_atom": -0.128, "structure_is_from": "the Materials Project"}], "energy_above_that_mixture_meV_per_atom": 2}, "notes_on_the_results": {"notes": ["Through its 6 O, Dy shares edges with 6 Dy. Through its 6 O, Er shares edges with 6 Er. That count leaves out Ag.", "The formation energy is relative to fcc Ag, hcp Dy (taken without spin, though weak 5d moments would lower that metal by about 20 meV per atom in r²SCAN with 4f frozen), hcp Er (taken without spin, though weak 5d moments would lower that metal by about 20 meV per atom in r²SCAN with 4f frozen) and O₂ molecules.", "No moments survive from a start with parallel spins.", "The band gap is indirect, from M to Γ. The least direct gap lies at Γ."]}, "run_times": {"relaxation_and_ground_state": ["The learned potential PET-OMat, first guess at the structure, which DFT may not use (8 atoms): 12 s on 4 vCPUs (AMD EPYC).", "Our DFT code, r²SCAN single point, 2 runs (8 atoms): 13 s (324 k-points) and 15 s (98 k-points, spin-polarised) on 4 vCPUs (Intel Xeon).", "Our DFT code, r²SCAN relaxation (8 atoms, 98 k-points, 5 steps): 17 s on 4 vCPUs (Intel Xeon).", "Our DFT code, r²SCAN single point with band energies, 2 runs (8 atoms, 98 k-points): 12 s (bands at 22 k-points) and 15 s (bands at 69 k-points) on 4 vCPUs (Intel Xeon).", "Together these used 5.6 vCPU-minutes."]}}